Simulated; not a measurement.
{"formula": "Sr3Au4Sn2", "space_group": "C2/m", "property": "plasma frequency and Fermi velocity", "method": {"name": "r²SCAN", "program": "The DFT code and BoltzTraP2 26.3.1", "known_error": "In our tests on 28 metals, its plasma frequencies missed the measured ones by 13% in the median and were mostly too high, most of all in the magnets Fe and FeSn, at 1.7 and 2.6 times the measured."}, "notes": ["BoltzTraP2 interpolated the bands from 713 irreducible k-points. The sums over the Fermi surface are at 300 K, without spin–orbit coupling. The plasma frequency is Drude's, unscreened. All electrons are taken to have one mean free path λ, which isn't calculated. Correlations that make electrons heavier are left out."], "structure": {"cell": {"a": 11.71, "b": 4.726, "c": 9.301, "beta": 112.52}, "sites": [["Sr", "2a", 0, 0, 0], ["Sr", "4i", 0.3644, 0, 0.3064], ["Au", "4i", 0.0903, 0, 0.4235], ["Au", "4i", 0.279, 0, 0.9359], ["Sn", "4i", 0.3394, 0, 0.6719]], "relaxed_in": "r²SCAN", "starting_structure": "a calculated one from the Alexandria database"}, "values": {"plasma_frequency_eV": 3.59, "rms_fermi_velocity_1e5_m_per_s": 5.31, "resistivity_times_mean_free_path_1e-16_ohm_m2": 21.7, "lowest_plasma_frequency_eV": 2.42, "highest_plasma_frequency_eV": 4.83, "resistivity_times_mean_free_path_along_best_axis_1e-16_ohm_m2": 11.8, "resistivity_times_mean_free_path_along_worst_axis_1e-16_ohm_m2": 45.7}, "ground_state": {"method": "r²SCAN", "program": "dft", "energy_above_hull_meV_per_atom": 46, "magnetic_order": "none"}, "notes_on_the_results": {"notes": ["The plasma frequency is 4.83 eV along b, 3.09 at 12° from [10−1] and 2.42 at 2° from [101], with a root mean square of 3.59. On their own k-mesh, these sums have 0.46 states per eV and atom at the Fermi level.", "The resistivity times λ is 11.8 × 10⁻¹⁶ Ω m² along b, 31.6 along [10−1] and 45.7 at 14° from [101], with a harmonic mean of 21.7."]}, "run_times": {"this_property": ["r²SCAN single point with band energies, 5 runs (9 atoms, 240 k-points): from 16 s (bands at 104 k-points) to 30 s (bands at 320 k-points) on 16 vCPUs (AMD EPYC), summing to 2.1 min.", "BoltzTraP2, band interpolation and Boltzmann transport, 3 runs (9 atoms, 5 bands): from 5 s (104 irreducible k-points) to 6 s (713 irreducible k-points) on 4 vCPUs (AMD EPYC), summing to 17 s.", "Together these used 35 vCPU-minutes."]}}